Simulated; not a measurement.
{"material": "amorphous PTaO₅ on 4H-SiC", "family": "amorphous insulators on GaN and silicon carbide", "design": {"channel": "4H-SiC", "host": "P", "guest": "Ta", "share": 0.5, "nitrogen": 0}, "what": "one periodic stack of amorphous PTaO₅ and 4H-SiC(0001), with two interfaces", "formula": "Ta14C120H24O82P14Si120", "method": "Quenched from the melt with the learned potential PET-MAD, and partly relaxed in r²SCAN with the channel's inner planes held. The barriers use this stack's line-up, HSE06 edges for the channel, and dielectric-dependent PBE0 edges for the vibrating glass. The channel is two mirrored halves, whose backs are capped with hydrogen and face each other across a gap.", "check_against_measurements": {"summary": "Barriers for holes were compared with 18 photoemission values from three groups, mostly of simple oxides on GaN. A change of insulator within one group's values was 0.63 eV off, against 1.03 eV for predicting no change, but among the metal oxides alone it was hardly better than predicting no change. Barriers for electrons failed the same check (1.6 eV off, no better than no change), and oxynitrides, the interface's own dipole and the other properties are unchecked.", "properties": {"barrier for holes": {"bar": "missed, with an error in a change of 0.63 eV, where 0.5 was allowed and predicting no change gives 1.03", "least_change_taken_as_resolved": "0.65 eV"}}, "failed": {"barrier for electrons": "an error in a change of 1.63 eV, against a bar of 0.50 and 1.60 for predicting no change"}}, "known_limit": "Against 12 measured cases on GaN and SiC, ten of this method's conduction edges were within about 0.8 eV, as often high as low. MgO's was about 3 eV too low, and that of an oxide of Al and Ti 1.5 eV too high. So a change in the barrier for electrons between insulators was no better than predicting none.", "caveats": ["By our own rule, a cell is partly crystallised if its cations' strongest Bragg peak is over half a perfect crystal's. Glassy ones have 0.15 to 0.4 of it, and some lie between.", "The hybrid's gaps of these glasses can miss those of real films by about 2 eV either way. Silica's is 9.9 eV against a measured 8.9 (Afanas'ev and Stesmans, 2000), and MgO's barriers on GaN are 2.3 eV for holes and 0.1 for electrons, against a measured 1.2 and 2.8 (Supardan and colleagues, 2019)."], "quench_ps": 13.8, "partly_crystallised": false, "strongest_bragg_peak_of_the_cations": 0.33, "barriers_ev": {"electrons": 1.437, "holes": 1.829}, "r2scan_gap_at_one_k_point_ev": 2.704, "largest_force_left_ev_angstrom": 0.147, "structure_from_learned_potential": {"lattice_angstrom": [[9.228, 5.328, 0.0], [-9.228, 5.328, 0.0], [0.0, 0.0, 46.73]], "sites_fractional": [["Si", 0.0041, 0.5035, 0.5845], ["Si", 0.1636, 0.8318, 0.5844], ["Si", 0.0023, 0.9987, 0.5865], ["Si", 0.1574, 0.3338, 0.5878], ["Si", 0.3369, 0.6692, 0.5853], ["Si", 0.3374, 0.1676, 0.5894], ["Si", 0.4999, 0.505, 0.587], ["Si", 0.6622, 0.8308, 0.5857], ["Si", 0.4905, 0.9983, 0.5882], ["Si", 0.6755, 0.3355, 0.5861], ["Si", 0.8373, 0.6703, 0.5859], ["Si", 0.8233, 0.1609, 0.585], ["C", 0.1703, 0.6677, 0.572], ["C", 0.3301, 0.0017, 0.5729], ["C", 0.1691, 0.1711, 0.5755], ["C", 0.3291, 0.4973, 0.5735], ["C", 0.4997, 0.8371, 0.5726], ["C", 0.5043, 0.3371, 0.5757], ["C", 0.667, 0.6668, 0.5728], ["C", 0.8326, 0.9984, 0.5741], ["C", 0.6598, 0.1635, 0.5726], ["C", 0.8367, 0.5031, 0.5727], ["C", 0.9994, 0.8346, 0.5712], ["C", 0.993, 0.3301, 0.5727], ["Si", 0.1677, 0.6671, 0.532], ["Si", 0.333, 0.0008, 0.5328], ["Si", 0.1677, 0.1677, 0.5336], ["Si", 0.3322, 0.499, 0.5327], ["Si", 0.4998, 0.8345, 0.5324], ["Si", 0.5006, 0.3339, 0.5335], ["Si", 0.6667, 0.6666, 0.5325], ["Si", 0.8331, 0.9993, 0.5328], ["Si", 0.6648, 0.1657, 0.5324], ["Si", 0.8338, 0.5006, 0.5323], ["Si", 0.9998, 0.8338, 0.5319], ["Si", 0.9988, 0.3325, 0.5323], ["C", 0.1667, 0.5, 0.5192], ["C", 0.3333, 0.8333, 0.5192], ["C", 0.1667, 1.0, 0.5192], ["C", 0.3333, 0.3333, 0.5192], ["C", 0.5, 0.6667, 0.5192], ["C", 0.5, 0.1667, 0.5192], ["C", 0.6667, 0.5, 0.5192], ["C", 0.8333, 0.8333, 0.5192], ["C", 0.6667, 1.0, 0.5192], ["C", 0.8333, 0.3333, 0.5192], ["C", 0.0, 0.6667, 0.5192], ["C", 0.0, 0.1667, 0.5192], ["Si", 0.1667, 0.5, 0.4787], ["Si", 0.3333, 0.8333, 0.4787], ["Si", 0.1667, 1.0, 0.4787], ["Si", 0.3333, 0.3333, 0.4787], ["Si", 0.5, 0.6667, 0.4787], ["Si", 0.5, 0.1667, 0.4787], ["Si", 0.6667, 0.5, 0.4787], ["Si", 0.8333, 0.8333, 0.4787], ["Si", 0.6667, 1.0, 0.4787], ["Si", 0.8333, 0.3333, 0.4787], ["Si", 0.0, 0.6667, 0.4787], ["Si", 0.0, 0.1667, 0.4787], ["C", 0.1667, 0.6667, 0.4652], ["C", 0.3333, 0.0, 0.4652], ["C", 0.1667, 0.1667, 0.4652], ["C", 0.3333, 0.5, 0.4652], ["C", 0.5, 0.8333, 0.4652], ["C", 0.5, 0.3333, 0.4652], ["C", 0.6667, 0.6667, 0.4652], ["C", 0.8333, 0.0, 0.4652], ["C", 0.6667, 0.1667, 0.4652], ["C", 0.8333, 0.5, 0.4652], ["C", 0.0, 0.8333, 0.4652], ["C", 0.0, 0.3333, 0.4652], ["Si", 0.1667, 0.6667, 0.4248], ["Si", 0.3333, 0.0, 0.4248], ["Si", 0.1667, 0.1667, 0.4248], ["Si", 0.3333, 0.5, 0.4248], ["Si", 0.5, 0.8333, 0.4248], ["Si", 0.5, 0.3333, 0.4248], ["Si", 0.6667, 0.6667, 0.4248], ["Si", 0.8333, 0.0, 0.4248], ["Si", 0.6667, 0.1667, 0.4248], ["Si", 0.8333, 0.5, 0.4248], ["Si", 0.0, 0.8333, 0.4248], ["Si", 0.0, 0.3333, 0.4248], ["C", 1.0, 0.5, 0.4114], ["C", 0.1667, 0.8333, 0.4114], ["C", 0.0, 0.0, 0.4114], ["C", 0.1667, 0.3333, 0.4114], ["C", 0.3333, 0.6667, 0.4114], ["C", 0.3333, 0.1667, 0.4114], ["C", 0.5, 0.5, 0.4114], ["C", 0.6667, 0.8333, 0.4114], ["C", 0.5, 1.0, 0.4114], ["C", 0.6667, 0.3333, 0.4114], ["C", 0.8333, 0.6667, 0.4114], ["C", 0.8333, 0.1667, 0.4114], ["Si", 1.0, 0.5, 0.3709], ["Si", 0.1667, 0.8333, 0.3709], ["Si", 0.0, 0.0, 0.3709], ["Si", 0.1667, 0.3333, 0.3709], ["Si", 0.3333, 0.6667, 0.3709], ["Si", 0.3333, 0.1667, 0.3709], ["Si", 0.5, 0.5, 0.3709], ["Si", 0.6667, 0.8333, 0.3709], ["Si", 0.5, 1.0, 0.3709], ["Si", 0.6667, 0.3333, 0.3709], ["Si", 0.8333, 0.6667, 0.3709], ["Si", 0.8333, 0.1667, 0.3709], ["C", 0.1667, 0.6667, 0.3574], ["C", 0.3333, 0.0, 0.3574], ["C", 0.1667, 0.1667, 0.3574], ["C", 0.3333, 0.5, 0.3574], ["C", 0.5, 0.8333, 0.3574], ["C", 0.5, 0.3333, 0.3574], ["C", 0.6667, 0.6667, 0.3574], ["C", 0.8333, 0.0, 0.3574], ["C", 0.6667, 0.1667, 0.3574], ["C", 0.8333, 0.5, 0.3574], ["C", 0.0, 0.8333, 0.3574], ["C", 0.0, 0.3333, 0.3574], ["H", 0.1667, 0.6667, 0.3345], ["H", 0.3333, 0.0, 0.3345], ["H", 0.1667, 0.1667, 0.3345], ["H", 0.3333, 0.5, 0.3345], ["H", 0.5, 0.8333, 0.3345], ["H", 0.5, 0.3333, 0.3345], ["H", 0.6667, 0.6667, 0.3345], ["H", 0.8333, 0.0, 0.3345], ["H", 0.6667, 0.1667, 0.3345], ["H", 0.8333, 0.5, 0.3345], ["H", 0.0, 0.8333, 0.3345], ["H", 0.0, 0.3333, 0.3345], ["Si", 0.9982, 0.5004, 0.0001], ["Si", 0.1714, 0.8378, 0.0002], ["Si", 0.0016, 0.0038, 0.0016], ["Si", 0.1622, 0.3392, 0.9974], ["Si", 0.3335, 0.6718, 0.0013], ["Si", 0.3344, 0.1761, 0.9991], ["Si", 0.4961, 0.5014, 0.0003], ["Si", 0.6642, 0.8364, 0.0019], ["Si", 0.491, 0.9951, 0.9994], ["Si", 0.66, 0.3357, 0.9983], ["Si", 0.8348, 0.6673, 0.9981], ["Si", 0.8311, 0.1666, 0.0001], ["C", 0.1661, 0.6695, 0.0139], ["C", 0.332, 0.0064, 0.0134], ["C", 0.1663, 0.1728, 0.0123], ["C", 0.3302, 0.5027, 0.0128], ["C", 0.4988, 0.8352, 0.0147], ["C", 0.4986, 0.3372, 0.0142], ["C", 0.6677, 0.6686, 0.0122], ["C", 0.8333, 0.0013, 0.0145], ["C", 0.6618, 0.1665, 0.0111], ["C", 0.8302, 0.5008, 0.0123], ["C", 0.0009, 0.8343, 0.0121], ["C", 0.9967, 0.3332, 0.0135], ["Si", 0.1666, 0.6671, 0.0541], ["Si", 0.3334, 0.0016, 0.0537], ["Si", 0.167, 0.1685, 0.0534], ["Si", 0.3323, 0.5, 0.0536], ["Si", 0.4997, 0.8338, 0.0545], ["Si", 0.4998, 0.3337, 0.0539], ["Si", 0.6672, 0.6665, 0.0535], ["Si", 0.8336, 0.0006, 0.0544], ["Si", 0.6656, 0.1668, 0.053], ["Si", 0.8323, 0.5, 0.0533], ["Si", 0.0001, 0.8329, 0.0536], ["Si", 0.9997, 0.3331, 0.0537], ["C", 0.1667, 0.5, 0.0672], ["C", 0.3333, 0.8333, 0.0672], ["C", 0.1667, 1.0, 0.0672], ["C", 0.3333, 0.3333, 0.0672], ["C", 0.5, 0.6667, 0.0672], ["C", 0.5, 0.1667, 0.0672], ["C", 0.6667, 0.5, 0.0672], ["C", 0.8333, 0.8333, 0.0672], ["C", 0.6667, 1.0, 0.0672], ["C", 0.8333, 0.3333, 0.0672], ["C", 0.0, 0.6667, 0.0672], ["C", 0.0, 0.1667, 0.0672], ["Si", 0.1667, 0.5, 0.1078], ["Si", 0.3333, 0.8333, 0.1078], ["Si", 0.1667, 1.0, 0.1078], ["Si", 0.3333, 0.3333, 0.1078], ["Si", 0.5, 0.6667, 0.1078], ["Si", 0.5, 0.1667, 0.1078], ["Si", 0.6667, 0.5, 0.1078], ["Si", 0.8333, 0.8333, 0.1078], ["Si", 0.6667, 1.0, 0.1078], ["Si", 0.8333, 0.3333, 0.1078], ["Si", 0.0, 0.6667, 0.1078], ["Si", 0.0, 0.1667, 0.1078], ["C", 0.1667, 0.6667, 0.1213], ["C", 0.3333, 0.0, 0.1213], ["C", 0.1667, 0.1667, 0.1213], ["C", 0.3333, 0.5, 0.1213], ["C", 0.5, 0.8333, 0.1213], ["C", 0.5, 0.3333, 0.1213], ["C", 0.6667, 0.6667, 0.1213], ["C", 0.8333, 0.0, 0.1213], ["C", 0.6667, 0.1667, 0.1213], ["C", 0.8333, 0.5, 0.1213], ["C", 0.0, 0.8333, 0.1213], ["C", 0.0, 0.3333, 0.1213], ["Si", 0.1667, 0.6667, 0.1617], ["Si", 0.3333, 0.0, 0.1617], ["Si", 0.1667, 0.1667, 0.1617], ["Si", 0.3333, 0.5, 0.1617], ["Si", 0.5, 0.8333, 0.1617], ["Si", 0.5, 0.3333, 0.1617], ["Si", 0.6667, 0.6667, 0.1617], ["Si", 0.8333, 0.0, 0.1617], ["Si", 0.6667, 0.1667, 0.1617], ["Si", 0.8333, 0.5, 0.1617], ["Si", 0.0, 0.8333, 0.1617], ["Si", 0.0, 0.3333, 0.1617], ["C", 1.0, 0.5, 0.175], ["C", 0.1667, 0.8333, 0.175], ["C", 0.0, 0.0, 0.175], ["C", 0.1667, 0.3333, 0.175], ["C", 0.3333, 0.6667, 0.175], ["C", 0.3333, 0.1667, 0.175], ["C", 0.5, 0.5, 0.175], ["C", 0.6667, 0.8333, 0.175], ["C", 0.5, 1.0, 0.175], ["C", 0.6667, 0.3333, 0.175], ["C", 0.8333, 0.6667, 0.175], ["C", 0.8333, 0.1667, 0.175], ["Si", 1.0, 0.5, 0.2155], ["Si", 0.1667, 0.8333, 0.2155], ["Si", 0.0, 0.0, 0.2155], ["Si", 0.1667, 0.3333, 0.2155], ["Si", 0.3333, 0.6667, 0.2155], ["Si", 0.3333, 0.1667, 0.2155], ["Si", 0.5, 0.5, 0.2155], ["Si", 0.6667, 0.8333, 0.2155], ["Si", 0.5, 1.0, 0.2155], ["Si", 0.6667, 0.3333, 0.2155], ["Si", 0.8333, 0.6667, 0.2155], ["Si", 0.8333, 0.1667, 0.2155], ["C", 0.1667, 0.6667, 0.229], ["C", 0.3333, 0.0, 0.229], ["C", 0.1667, 0.1667, 0.229], ["C", 0.3333, 0.5, 0.229], ["C", 0.5, 0.8333, 0.229], ["C", 0.5, 0.3333, 0.229], ["C", 0.6667, 0.6667, 0.229], ["C", 0.8333, 0.0, 0.229], ["C", 0.6667, 0.1667, 0.229], ["C", 0.8333, 0.5, 0.229], ["C", 0.0, 0.8333, 0.229], ["C", 0.0, 0.3333, 0.229], ["H", 0.1667, 0.6667, 0.2519], ["H", 0.3333, 0.0, 0.2519], ["H", 0.1667, 0.1667, 0.2519], ["H", 0.3333, 0.5, 0.2519], ["H", 0.5, 0.8333, 0.2519], ["H", 0.5, 0.3333, 0.2519], ["H", 0.6667, 0.6667, 0.2519], ["H", 0.8333, 0.0, 0.2519], ["H", 0.6667, 0.1667, 0.2519], ["H", 0.8333, 0.5, 0.2519], ["H", 0.0, 0.8333, 0.2519], ["H", 0.0, 0.3333, 0.2519], ["O", 0.5002, 0.6833, 0.6665], ["O", 0.4095, 0.3922, 0.9035], ["O", 0.6872, 0.6087, 0.6929], ["Ta", 0.4046, 0.966, 0.8255], ["O", 0.1707, 0.5304, 0.8279], ["P", 0.0706, 0.4311, 0.6424], ["O", 0.7706, 0.7787, 0.8649], ["O", 0.1806, 0.372, 0.7813], ["O", 0.8306, 0.142, 0.9651], ["O", 0.3778, 0.1362, 0.8177], ["O", 0.611, 0.4338, 0.7342], ["O", 0.9064, 0.9634, 0.7694], ["O", 0.4038, 0.9047, 0.7857], ["O", 0.423, 0.9427, 0.6865], ["O", 0.359, 0.1672, 0.624], ["O", 0.9368, 0.7611, 0.8257], ["Ta", 0.8616, 0.6621, 0.8637], ["Ta", 0.3958, 0.0676, 0.6567], ["O", 0.879, 0.0831, 0.9099], ["O", 0.8357, 0.8431, 0.6622], ["O", 0.3357, 0.6907, 0.9656], ["O", 0.4248, 0.4473, 0.7116], ["O", 0.9949, 0.0023, 0.9656], ["O", 0.4197, 0.0414, 0.8653], ["O", 0.3683, 0.6562, 0.7783], ["O", 0.2149, 0.1999, 0.7343], ["O", 0.6694, 0.5302, 0.9239], ["O", 0.0151, 0.6032, 0.8025], ["P", 0.3404, 0.2118, 0.7951], ["O", 0.7137, 0.1897, 0.8998], ["O", 0.4984, 0.5362, 0.622], ["O", 0.0279, 0.512, 0.6195], ["O", 0.1963, 0.9605, 0.6629], ["O", 0.6447, 0.9576, 0.8823], ["P", 0.5829, 0.5513, 0.7208], ["O", 0.6378, 0.3422, 0.9638], ["O", 0.6149, 0.1146, 0.817], ["O", 0.3971, 0.8837, 0.9196], ["O", 0.8594, 0.682, 0.6202], ["O", 0.0667, 0.8276, 0.7758], ["P", 0.7567, 0.241, 0.6408], ["O", 0.6679, 0.8508, 0.9667], ["O", 0.7964, 0.8065, 0.9257], ["O", 0.9216, 0.1284, 0.7321], ["O", 0.6132, 0.8854, 0.7683], ["O", 0.1846, 0.6837, 0.9285], ["O", 0.3923, 0.3682, 0.8052], ["O", 0.0101, 0.5944, 0.8563], ["Ta", 0.6065, 0.7851, 0.8502], ["O", 0.3114, 0.4274, 0.8544], ["Ta", 0.7771, 0.9327, 0.7407], ["O", 0.5162, 0.6428, 0.8219], ["O", 0.4512, 0.8351, 0.8415], ["O", 0.1552, 0.3549, 0.9628], ["O", 0.4143, 0.2028, 0.6858], ["O", 0.7898, 0.1441, 0.6203], ["O", 0.3466, 0.2055, 0.9644], ["P", 0.365, 0.4859, 0.8848], ["O", 0.0018, 0.497, 0.9662], ["O", 0.1444, 0.8153, 0.6185], ["O", 0.4209, 0.225, 0.7674], ["O", 0.6438, 0.989, 0.7163], ["P", 0.4933, 0.9738, 0.7163], ["O", 0.2526, 0.4932, 0.9036], ["O", 0.481, 0.0984, 0.7293], ["O", 0.9505, 0.7198, 0.6809], ["O", 0.6334, 0.8077, 0.6205], ["Ta", 0.0123, 0.8374, 0.644], ["O", 0.1941, 0.8404, 0.9648], ["P", 0.0539, 0.7722, 0.8046], ["O", 0.3615, 0.6708, 0.6204], ["O", 0.8982, 0.3658, 0.8266], ["P", 0.8089, 0.6697, 0.9298], ["P", 0.4472, 0.8131, 0.7679], ["O", 0.0112, 0.9872, 0.6211], ["Ta", 0.8353, 0.9842, 0.9464], ["O", 0.4934, 0.6421, 0.8811], ["P", 0.7859, 0.1056, 0.8877], ["Ta", 0.3185, 0.4995, 0.8105], ["Ta", 0.4082, 0.2543, 0.7255], ["P", 0.0209, 0.5191, 0.8297], ["O", 0.7109, 0.4964, 0.8576], ["O", 0.1752, 0.1279, 0.7903], ["O", 0.7379, 0.95, 0.8266], ["Ta", 0.1151, 0.4774, 0.9347], ["O", 0.4689, 0.9968, 0.6227], ["O", 0.9157, 0.6809, 0.9066], ["O", 0.1681, 0.5128, 0.6652], ["O", 0.9689, 0.3777, 0.9127], ["O", 0.4552, 0.9554, 0.9655], ["O", 0.7198, 0.3375, 0.6209], ["P", 0.4979, 0.675, 0.6357], ["Ta", 0.493, 0.3566, 0.9394], ["O", 0.6402, 0.1733, 0.6623], ["O", 0.4003, 0.8287, 0.7362], ["Ta", 0.8001, 0.148, 0.8207], ["O", 0.4684, 0.1876, 0.9171], ["O", 0.4882, 0.4948, 0.9655], ["Ta", 0.5037, 0.0584, 0.8996], ["O", 0.6161, 0.6854, 0.7373], ["O", 0.876, 0.1715, 0.8613], ["O", 0.197, 0.8449, 0.8232], ["O", 0.1213, 0.3395, 0.6231], ["P", 0.8314, 0.7563, 0.6885], ["O", 0.8636, 0.8517, 0.7148], ["Ta", 0.0593, 0.1774, 0.7641], ["O", 0.9087, 0.3289, 0.6556], ["O", 0.8529, 0.6733, 0.962], ["O", 0.907, 0.1853, 0.7878], ["P", 0.3066, 0.8064, 0.9482]]}, "structure_after_r2scan": {"lattice_angstrom": [[9.228, 5.328, 0.0], [-9.228, 5.328, 0.0], [0.0, 0.0, 46.73]], "sites_fractional": [["Si", 0.005, 0.5024, 0.5848], ["Si", 0.1646, 0.8302, 0.5844], ["Si", 0.0032, 0.9974, 0.587], ["Si", 0.1585, 0.3326, 0.5878], ["Si", 0.3379, 0.6678, 0.5855], ["Si", 0.3384, 0.1654, 0.59], ["Si", 0.5005, 0.5031, 0.587], ["Si", 0.6633, 0.8295, 0.5859], ["Si", 0.492, 0.9962, 0.588], ["Si", 0.6761, 0.3339, 0.5863], ["Si", 0.8378, 0.6686, 0.586], ["Si", 0.8247, 0.1601, 0.5851], ["C", 0.1712, 0.6664, 0.5721], ["C", 0.331, 0.0001, 0.573], ["C", 0.1698, 0.1696, 0.5759], ["C", 0.3298, 0.4959, 0.5735], ["C", 0.5007, 0.8354, 0.5726], ["C", 0.5048, 0.3354, 0.576], ["C", 0.6678, 0.6656, 0.5729], ["C", 0.8336, 0.9973, 0.5743], ["C", 0.6611, 0.1626, 0.5726], ["C", 0.8373, 0.5016, 0.5728], ["C", 0.0002, 0.8337, 0.5713], ["C", 0.9941, 0.3292, 0.5728], ["Si", 0.168, 0.6668, 0.5321], ["Si", 0.3331, 0.0004, 0.5329], ["Si", 0.1679, 0.1673, 0.5338], ["Si", 0.3322, 0.4987, 0.5329], ["Si", 0.4999, 0.8342, 0.5325], ["Si", 0.5008, 0.3336, 0.5336], ["Si", 0.667, 0.6663, 0.5326], ["Si", 0.8332, 0.999, 0.5329], ["Si", 0.6648, 0.1655, 0.5325], ["Si", 0.834, 0.5004, 0.5324], ["Si", 0.9998, 0.8336, 0.532], ["Si", 0.9988, 0.3324, 0.5324], ["C", 0.1667, 0.5, 0.5192], ["C", 0.3333, 0.8333, 0.5192], ["C", 0.1667, 1.0, 0.5192], ["C", 0.3333, 0.3333, 0.5192], ["C", 0.5, 0.6667, 0.5192], ["C", 0.5, 0.1667, 0.5192], ["C", 0.6667, 0.5, 0.5192], ["C", 0.8333, 0.8333, 0.5192], ["C", 0.6667, 1.0, 0.5192], ["C", 0.8333, 0.3333, 0.5192], ["C", 0.0, 0.6667, 0.5192], ["C", 0.0, 0.1667, 0.5192], ["Si", 0.1667, 0.5, 0.4787], ["Si", 0.3333, 0.8333, 0.4787], ["Si", 0.1667, 1.0, 0.4787], ["Si", 0.3333, 0.3333, 0.4787], ["Si", 0.5, 0.6667, 0.4787], ["Si", 0.5, 0.1667, 0.4787], ["Si", 0.6667, 0.5, 0.4787], ["Si", 0.8333, 0.8333, 0.4787], ["Si", 0.6667, 1.0, 0.4787], ["Si", 0.8333, 0.3333, 0.4787], ["Si", 0.0, 0.6667, 0.4787], ["Si", 0.0, 0.1667, 0.4787], ["C", 0.1667, 0.6667, 0.4652], ["C", 0.3333, 0.0, 0.4652], ["C", 0.1667, 0.1667, 0.4652], ["C", 0.3333, 0.5, 0.4652], ["C", 0.5, 0.8333, 0.4652], ["C", 0.5, 0.3333, 0.4652], ["C", 0.6667, 0.6667, 0.4652], ["C", 0.8333, 0.0, 0.4652], ["C", 0.6667, 0.1667, 0.4652], ["C", 0.8333, 0.5, 0.4652], ["C", 0.0, 0.8333, 0.4652], ["C", 0.0, 0.3333, 0.4652], ["Si", 0.1667, 0.6667, 0.4248], ["Si", 0.3333, 0.0, 0.4248], ["Si", 0.1667, 0.1667, 0.4248], ["Si", 0.3333, 0.5, 0.4248], ["Si", 0.5, 0.8333, 0.4248], ["Si", 0.5, 0.3333, 0.4248], ["Si", 0.6667, 0.6667, 0.4248], ["Si", 0.8333, 0.0, 0.4248], ["Si", 0.6667, 0.1667, 0.4248], ["Si", 0.8333, 0.5, 0.4248], ["Si", 0.0, 0.8333, 0.4248], ["Si", 0.0, 0.3333, 0.4248], ["C", 1.0, 0.5, 0.4114], ["C", 0.1667, 0.8333, 0.4114], ["C", 0.0, 0.0, 0.4114], ["C", 0.1667, 0.3333, 0.4114], ["C", 0.3333, 0.6667, 0.4114], ["C", 0.3333, 0.1667, 0.4114], ["C", 0.5, 0.5, 0.4114], ["C", 0.6667, 0.8333, 0.4114], ["C", 0.5, 1.0, 0.4114], ["C", 0.6667, 0.3333, 0.4114], ["C", 0.8333, 0.6667, 0.4114], ["C", 0.8333, 0.1667, 0.4114], ["Si", 1.0, 0.5, 0.3709], ["Si", 0.1667, 0.8333, 0.3709], ["Si", 0.0, 0.0, 0.3709], ["Si", 0.1667, 0.3333, 0.3709], ["Si", 0.3333, 0.6667, 0.3709], ["Si", 0.3333, 0.1667, 0.3709], ["Si", 0.5, 0.5, 0.3709], ["Si", 0.6667, 0.8333, 0.3709], ["Si", 0.5, 1.0, 0.3709], ["Si", 0.6667, 0.3333, 0.3709], ["Si", 0.8333, 0.6667, 0.3709], ["Si", 0.8333, 0.1667, 0.3709], ["C", 0.1667, 0.6667, 0.3574], ["C", 0.3333, 0.0, 0.3574], ["C", 0.1667, 0.1667, 0.3574], ["C", 0.3333, 0.5, 0.3574], ["C", 0.5, 0.8333, 0.3574], ["C", 0.5, 0.3333, 0.3574], ["C", 0.6667, 0.6667, 0.3574], ["C", 0.8333, 0.0, 0.3574], ["C", 0.6667, 0.1667, 0.3574], ["C", 0.8333, 0.5, 0.3574], ["C", 0.0, 0.8333, 0.3574], ["C", 0.0, 0.3333, 0.3574], ["H", 0.1667, 0.6667, 0.3345], ["H", 0.3333, 0.0, 0.3345], ["H", 0.1667, 0.1667, 0.3345], ["H", 0.3333, 0.5, 0.3345], ["H", 0.5, 0.8333, 0.3345], ["H", 0.5, 0.3333, 0.3345], ["H", 0.6667, 0.6667, 0.3345], ["H", 0.8333, 0.0, 0.3345], ["H", 0.6667, 0.1667, 0.3345], ["H", 0.8333, 0.5, 0.3345], ["H", 0.0, 0.8333, 0.3345], ["H", 0.0, 0.3333, 0.3345], ["Si", 0.9986, 0.4986, 0.0], ["Si", 0.1714, 0.8353, 0.0002], ["Si", 0.0017, 0.0015, 0.0017], ["Si", 0.1633, 0.3376, 0.9977], ["Si", 0.3338, 0.6693, 0.0016], ["Si", 0.3345, 0.1732, 0.9993], ["Si", 0.4963, 0.499, 0.0002], ["Si", 0.6642, 0.8343, 0.0018], ["Si", 0.4917, 0.9934, 0.9996], ["Si", 0.6612, 0.3337, 0.9986], ["Si", 0.8348, 0.6652, 0.9984], ["Si", 0.8321, 0.1648, 0.0], ["C", 0.1661, 0.6674, 0.014], ["C", 0.3321, 0.0043, 0.0134], ["C", 0.1666, 0.1709, 0.0124], ["C", 0.3312, 0.5011, 0.013], ["C", 0.4992, 0.8334, 0.0148], ["C", 0.4991, 0.3353, 0.0142], ["C", 0.6677, 0.6666, 0.0121], ["C", 0.8335, 0.9995, 0.0146], ["C", 0.6627, 0.1648, 0.0112], ["C", 0.8311, 0.4993, 0.0124], ["C", 0.0011, 0.8323, 0.0122], ["C", 0.9972, 0.3317, 0.0134], ["Si", 0.1665, 0.6667, 0.054], ["Si", 0.3333, 0.0012, 0.0537], ["Si", 0.1669, 0.1681, 0.0534], ["Si", 0.3324, 0.4997, 0.0536], ["Si", 0.4998, 0.8334, 0.0545], ["Si", 0.4999, 0.3334, 0.0539], ["Si", 0.6671, 0.6661, 0.0534], ["Si", 0.8335, 0.0002, 0.0544], ["Si", 0.6656, 0.1663, 0.053], ["Si", 0.8324, 0.4997, 0.0533], ["Si", 0.0003, 0.8325, 0.0535], ["Si", 0.9996, 0.3327, 0.0536], ["C", 0.1667, 0.5, 0.0672], ["C", 0.3333, 0.8333, 0.0672], ["C", 0.1667, 1.0, 0.0672], ["C", 0.3333, 0.3333, 0.0672], ["C", 0.5, 0.6667, 0.0672], ["C", 0.5, 0.1667, 0.0672], ["C", 0.6667, 0.5, 0.0672], ["C", 0.8333, 0.8333, 0.0672], ["C", 0.6667, 1.0, 0.0672], ["C", 0.8333, 0.3333, 0.0672], ["C", 0.0, 0.6667, 0.0672], ["C", 0.0, 0.1667, 0.0672], ["Si", 0.1667, 0.5, 0.1078], ["Si", 0.3333, 0.8333, 0.1078], ["Si", 0.1667, 1.0, 0.1078], ["Si", 0.3333, 0.3333, 0.1078], ["Si", 0.5, 0.6667, 0.1078], ["Si", 0.5, 0.1667, 0.1078], ["Si", 0.6667, 0.5, 0.1078], ["Si", 0.8333, 0.8333, 0.1078], ["Si", 0.6667, 1.0, 0.1078], ["Si", 0.8333, 0.3333, 0.1078], ["Si", 0.0, 0.6667, 0.1078], ["Si", 0.0, 0.1667, 0.1078], ["C", 0.1667, 0.6667, 0.1213], ["C", 0.3333, 0.0, 0.1213], ["C", 0.1667, 0.1667, 0.1213], ["C", 0.3333, 0.5, 0.1213], ["C", 0.5, 0.8333, 0.1213], ["C", 0.5, 0.3333, 0.1213], ["C", 0.6667, 0.6667, 0.1213], ["C", 0.8333, 0.0, 0.1213], ["C", 0.6667, 0.1667, 0.1213], ["C", 0.8333, 0.5, 0.1213], ["C", 0.0, 0.8333, 0.1213], ["C", 0.0, 0.3333, 0.1213], ["Si", 0.1667, 0.6667, 0.1617], ["Si", 0.3333, 0.0, 0.1617], ["Si", 0.1667, 0.1667, 0.1617], ["Si", 0.3333, 0.5, 0.1617], ["Si", 0.5, 0.8333, 0.1617], ["Si", 0.5, 0.3333, 0.1617], ["Si", 0.6667, 0.6667, 0.1617], ["Si", 0.8333, 0.0, 0.1617], ["Si", 0.6667, 0.1667, 0.1617], ["Si", 0.8333, 0.5, 0.1617], ["Si", 0.0, 0.8333, 0.1617], ["Si", 0.0, 0.3333, 0.1617], ["C", 1.0, 0.5, 0.175], ["C", 0.1667, 0.8333, 0.175], ["C", 0.0, 0.0, 0.175], ["C", 0.1667, 0.3333, 0.175], ["C", 0.3333, 0.6667, 0.175], ["C", 0.3333, 0.1667, 0.175], ["C", 0.5, 0.5, 0.175], ["C", 0.6667, 0.8333, 0.175], ["C", 0.5, 1.0, 0.175], ["C", 0.6667, 0.3333, 0.175], ["C", 0.8333, 0.6667, 0.175], ["C", 0.8333, 0.1667, 0.175], ["Si", 1.0, 0.5, 0.2155], ["Si", 0.1667, 0.8333, 0.2155], ["Si", 0.0, 0.0, 0.2155], ["Si", 0.1667, 0.3333, 0.2155], ["Si", 0.3333, 0.6667, 0.2155], ["Si", 0.3333, 0.1667, 0.2155], ["Si", 0.5, 0.5, 0.2155], ["Si", 0.6667, 0.8333, 0.2155], ["Si", 0.5, 1.0, 0.2155], ["Si", 0.6667, 0.3333, 0.2155], ["Si", 0.8333, 0.6667, 0.2155], ["Si", 0.8333, 0.1667, 0.2155], ["C", 0.1667, 0.6667, 0.229], ["C", 0.3333, 0.0, 0.229], ["C", 0.1667, 0.1667, 0.229], ["C", 0.3333, 0.5, 0.229], ["C", 0.5, 0.8333, 0.229], ["C", 0.5, 0.3333, 0.229], ["C", 0.6667, 0.6667, 0.229], ["C", 0.8333, 0.0, 0.229], ["C", 0.6667, 0.1667, 0.229], ["C", 0.8333, 0.5, 0.229], ["C", 0.0, 0.8333, 0.229], ["C", 0.0, 0.3333, 0.229], ["H", 0.1667, 0.6667, 0.2519], ["H", 0.3333, 0.0, 0.2519], ["H", 0.1667, 0.1667, 0.2519], ["H", 0.3333, 0.5, 0.2519], ["H", 0.5, 0.8333, 0.2519], ["H", 0.5, 0.3333, 0.2519], ["H", 0.6667, 0.6667, 0.2519], ["H", 0.8333, 0.0, 0.2519], ["H", 0.6667, 0.1667, 0.2519], ["H", 0.8333, 0.5, 0.2519], ["H", 0.0, 0.8333, 0.2519], ["H", 0.0, 0.3333, 0.2519], ["O", 0.5025, 0.6786, 0.6665], ["O", 0.4101, 0.3839, 0.9038], ["O", 0.6913, 0.6004, 0.6932], ["Ta", 0.4156, 0.9577, 0.8261], ["O", 0.1832, 0.5244, 0.8275], ["P", 0.0725, 0.4288, 0.6425], ["O", 0.7806, 0.7672, 0.8658], ["O", 0.1939, 0.3625, 0.7814], ["O", 0.8328, 0.1385, 0.9652], ["O", 0.3905, 0.1298, 0.8184], ["O", 0.623, 0.4231, 0.734], ["O", 0.9177, 0.9525, 0.7699], ["O", 0.4127, 0.8958, 0.7858], ["O", 0.43, 0.9332, 0.6864], ["O", 0.3613, 0.1621, 0.6245], ["O", 0.9468, 0.7519, 0.8265], ["Ta", 0.8723, 0.6505, 0.8645], ["Ta", 0.3996, 0.0602, 0.6568], ["O", 0.8873, 0.0796, 0.9102], ["O", 0.8398, 0.8392, 0.6637], ["O", 0.3354, 0.686, 0.9659], ["O", 0.4328, 0.4373, 0.7134], ["O", 0.9947, 0.9976, 0.9659], ["O", 0.4224, 0.028, 0.8658], ["O", 0.3822, 0.6492, 0.7785], ["O", 0.2264, 0.1874, 0.7351], ["O", 0.6704, 0.526, 0.9241], ["O", 0.028, 0.5983, 0.8026], ["P", 0.3538, 0.2048, 0.7956], ["O", 0.7185, 0.1818, 0.9008], ["O", 0.4995, 0.5334, 0.622], ["O", 0.0305, 0.5105, 0.6199], ["O", 0.2, 0.9524, 0.6634], ["O", 0.6532, 0.9504, 0.883], ["P", 0.5918, 0.5403, 0.7218], ["O", 0.6397, 0.3383, 0.9641], ["O", 0.625, 0.1037, 0.8175], ["O", 0.4033, 0.8775, 0.9203], ["O", 0.8603, 0.6794, 0.6204], ["O", 0.0763, 0.8232, 0.7767], ["P", 0.7589, 0.239, 0.6408], ["O", 0.6686, 0.8483, 0.9667], ["O", 0.8006, 0.8021, 0.9259], ["O", 0.9329, 0.1191, 0.733], ["O", 0.6248, 0.88, 0.7686], ["O", 0.1873, 0.6814, 0.9283], ["O", 0.4061, 0.3615, 0.8058], ["O", 0.022, 0.5848, 0.8565], ["Ta", 0.6191, 0.7769, 0.851], ["O", 0.3189, 0.4218, 0.8546], ["Ta", 0.789, 0.9229, 0.7414], ["O", 0.5296, 0.6347, 0.8228], ["O", 0.4639, 0.8274, 0.8414], ["O", 0.1588, 0.3543, 0.9631], ["O", 0.4214, 0.1936, 0.6861], ["O", 0.7921, 0.1425, 0.6205], ["O", 0.3471, 0.2004, 0.9646], ["P", 0.3696, 0.4806, 0.8852], ["O", 0.003, 0.4942, 0.966], ["O", 0.1455, 0.8115, 0.6185], ["O", 0.435, 0.2171, 0.768], ["O", 0.6533, 0.978, 0.7158], ["P", 0.5033, 0.9633, 0.7158], ["O", 0.2568, 0.4896, 0.9035], ["O", 0.4922, 0.0884, 0.7294], ["O", 0.953, 0.7097, 0.68], ["O", 0.6353, 0.8053, 0.6208], ["Ta", 0.0152, 0.8335, 0.6439], ["O", 0.1954, 0.8368, 0.9648], ["P", 0.0643, 0.7658, 0.8053], ["O", 0.3634, 0.6687, 0.6206], ["O", 0.9111, 0.3591, 0.8259], ["P", 0.8107, 0.6645, 0.9301], ["P", 0.4582, 0.806, 0.768], ["O", 0.0122, 0.984, 0.6217], ["Ta", 0.8366, 0.9799, 0.9464], ["O", 0.5005, 0.6357, 0.8817], ["P", 0.7922, 0.1005, 0.8883], ["Ta", 0.3326, 0.4929, 0.8108], ["Ta", 0.4196, 0.2433, 0.7261], ["P", 0.0334, 0.5122, 0.8294], ["O", 0.7224, 0.4851, 0.8584], ["O", 0.1885, 0.1215, 0.791], ["O", 0.7517, 0.9436, 0.8281], ["Ta", 0.1179, 0.4745, 0.9349], ["O", 0.4721, 0.992, 0.6227], ["O", 0.9198, 0.6733, 0.9076], ["O", 0.1689, 0.509, 0.6656], ["O", 0.9728, 0.3704, 0.913], ["O", 0.4555, 0.952, 0.9658], ["O", 0.7218, 0.3356, 0.6211], ["P", 0.4998, 0.6721, 0.6357], ["Ta", 0.4948, 0.35, 0.9397], ["O", 0.6433, 0.1707, 0.6625], ["O", 0.411, 0.8191, 0.7361], ["Ta", 0.8111, 0.1404, 0.8211], ["O", 0.4724, 0.1798, 0.9176], ["O", 0.4874, 0.4888, 0.9654], ["Ta", 0.5085, 0.0511, 0.9002], ["O", 0.6265, 0.6726, 0.739], ["O", 0.882, 0.1689, 0.862], ["O", 0.2073, 0.8375, 0.8238], ["O", 0.1226, 0.3372, 0.6233], ["P", 0.8363, 0.7472, 0.6889], ["O", 0.874, 0.8385, 0.7159], ["Ta", 0.0732, 0.1697, 0.7644], ["O", 0.9102, 0.3269, 0.6558], ["O", 0.8529, 0.6678, 0.9624], ["O", 0.921, 0.1741, 0.7888], ["P", 0.3081, 0.8022, 0.9484]]}, "definitions": "The barrier for holes is the channel's valence edge less the insulator's, and that for electrons is the insulator's conduction edge less the channel's. By our own rule, the glass's valence edge passes over one filled level for every 20 anions, which in oxides usually puts it 0.2 to 0.7 eV under the highest, and with nitrogen can put it further. Its conduction edge passes over up to as many empty levels that are spread over fewer than ten atoms.", "run_times": ["r²SCAN and HSE06 on the channel's crystal (8 atoms): 8 s on 16 vCPUs (Intel Xeon).", "melt, quench and vibrations of the glass with PET-MAD, 6 runs (105 atoms): 805 to 1,474 s each on 4 vCPUs (AMD EPYC, Intel Xeon).", "r²SCAN relaxation of the glass in the DFT code, 6 runs (105 atoms): 225 to 546 s each on 16 vCPUs (AMD EPYC, Intel Xeon).", "levels of the glass in the DFT code, once with HSE06 and twice with dielectric-dependent PBE0, 6 runs (105 atoms): 241 to 330 s each on 16 vCPUs (AMD EPYC).", "melt and quench of the insulator on the channel with PET-MAD, 10 runs (278 atoms): 673 to 1,725 s each on 16 vCPUs (AMD EPYC, Intel Xeon).", "r²SCAN relaxation of the stack in the DFT code, 10 runs (374 atoms): 181 to 528 s each on 16 vCPUs (AMD EPYC, Intel Xeon)."]}